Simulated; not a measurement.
{"step": "cyclo[CH(O)CH2CH2CHCHCH]* → chd* + O*", "abbreviations": {"chd": "1,3-cyclohexadiene, C6H8"}, "face": "Ru(10-11)", "about": "Part of a network of reactions for the thermal atomic layer deposition of Ru on itself. The slab was cut from the crystal at rev-vdW-DF2's lattice (a = 2.711, c = 4.276 Å), and is 6.5 Å thick, with its lowest 50% of atoms held. In rev-vdW-DF2 its surface energy is 10% above that of the lowest face that was tried, (0001). In rev-vdW-DF2's tests of this slab with Cl, CO and an adatom, a finer k-mesh than the energies' moved an energy of adsorption by up to 0.02 eV (1.0%), a wider cell (where the site was the same) by 0.008 eV (0.4%), and more held layers by 0.09 eV (4.8%), where the percentages are of those energies' mean size.", "method": "Plane-wave PAW DFT in our DFT code. rev-vdW-DF2 made the structures and vibrations, from starts that learned potentials proposed, and r²SCAN+rVV10, optB88-vdW and RPBE are single points on those structures. optB88-vdW is close kin to rev-vdW-DF2, so their agreement shows little, and RPBE has no dispersion, so it binds large fragments too weakly. A star marks what is adsorbed. Each fragment is alone in its cell on a clean face, where a film that grows is crowded and rough. Energies are electronic, with no zero-point energy unless they say so. The slab is Ru56, with its lowest 28 atoms held, in a cell of 0.93 nm² by 25 Å, with a dipole correction. Its k-mesh is 2×2 shifted for structures and 3×3 for energies, which are extrapolated from a Gaussian smearing of 0.2 eV. Each energy had a search for lower electronic states. rev-vdW-DF2's also tested for a magnet, and the other methods have spin only where it found one. Wavenumbers are with the slab held still, so by the reduced mass the stretch of a bond to one of its atoms is too low, by up to about half where that atom is much the lighter. Reactants and products are each at their lowest found, and apart, from runs that aren't among those timed here. Atoms count as bonded within 1.22 times the sum of their covalent radii plus 0.1 Å, and hollows of different stacking aren't told apart.", "search": "The learned potential PET-MAD began 18 scans and 40 guesses with the bonds half made, and refined the lowest, which it also tried at 24 other places. Another learned potential climbed from 32 copies of the lowest tops. DFT tried 4 of the lowest paths, and a lower one may exist. Moves between sites and conformers are taken to be faster than the step. One calculator jumped between all these structures, which is the likely cause of any warning on its trajectory's energy.", "known_errors": ["Against 15 barriers of small molecules on Ru, Rh, Ir and NiAl, derived from measurements (three are those of functionals that match molecular beams, one of them RPBE), the mean absolute error was 0.41 eV (46% of the mean size) in rev-vdW-DF2, 0.50 (55%) in r²SCAN+rVV10, 0.35 (39%) in optB88-vdW and 0.16 (18%) in RPBE. On average rev-vdW-DF2 put the 7 from the gas 0.56 eV (77%) too low, the 5 splittings on the surface 0.29 eV (31%) too low and the 3 recombinations 0.28 eV (22%) too high. In rev-vdW-DF2, 29 differences between them of over 0.2 eV (0.87 on average) were 58% off, and 86% had the right sign. So rev-vdW-DF2 missed our pass mark (0.2 eV and 25%, with differences under 50% off and 85% right in sign). RPBE met it. Trends between faces are barely tested. No measured case had a halogen, a precursor or a large ligand, or was on Mo or a silicide.", "A random 162 steps were searched again on PET-MAD alone, about three times as hard and from another seed. In rev-vdW-DF2 its top was over 0.1 eV lower (about 14% of a typical barrier) in 24, and that much higher in 11. Only 10 of the lower ones were converged saddles that lead to the products, and those were at most 0.5 eV lower.", "As a test of the program alone, VASP made r²SCAN+rVV10 single points on the same structures for 1099 steps of smaller fragments without spin. Its barriers differed from our DFT code's by a mean 0.004 eV (0.6% of their mean size), and by at most 0.03."], "outcome": "The top is a saddle that was converged on DFT's forces, with a negative curvature along its mode. DFT relaxations from its two sides gave the structures before and after it. Those could stop at 0.05 eV/Å, so either may be a shelf and no true minimum.", "top_above_the_reactants_eV": {"rev-vdW-DF2": 0.49, "r²SCAN+rVV10": 0.57, "optB88-vdW": 0.45, "RPBE": 0.52, "range": "0.12 eV, 24% of their mean size (0.12 eV without RPBE)"}, "reaction_energy_eV": {"rev-vdW-DF2": -0.98, "r²SCAN+rVV10": -1.07, "optB88-vdW": -0.85, "RPBE": -0.75, "range": "0.32 eV, 35% of their mean size (0.22 eV without RPBE)", "signs": "agree"}, "rates": {"about": "By transition-state theory, at kT/h over the highest in free energy of the top and the two sides, with no tunnelling, diffusion or count of equivalent paths. Where two fragments meet, a constant is per site, and is to be multiplied by both coverages. The adsorbate's atoms vibrate harmonically on a rigid slab, with imaginary modes and those under 50 cm⁻¹ raised to that, which understates the entropy of what is loosely bound.", "°C": [200, 300, 400], "forward": {"rev-vdW-DF2_zero_point_change_to_the_top_eV": -0.07, "rev-vdW-DF2_prefactor_over_the_top_at_300_°C_per_s": "3.3e+13", "log10_rate_constant_per_s": {"rev-vdW-DF2": [9.0, 9.8, 10.5], "r²SCAN+rVV10": [8.1, 9.1, 9.9], "optB88-vdW": [9.4, 10.2, 10.8], "RPBE": [8.6, 9.6, 10.2], "range": [1.3, 1.1, 0.9], "range_without_RPBE": [1.3, 1.1, 0.9]}}, "backward": {"rev-vdW-DF2_zero_point_change_to_the_top_eV": 0.03, "rev-vdW-DF2_prefactor_over_the_top_at_300_°C_per_s": "3.4e+13", "log10_rate_constant_per_s": {"rev-vdW-DF2": [-2.5, 0.3, 2.3], "r²SCAN+rVV10": [-4.4, -1.2, 1.1], "optB88-vdW": [-0.8, 1.8, 3.6], "RPBE": [-0.4, 2.1, 3.8], "range": [4.0, 3.3, 2.7], "range_without_RPBE": [3.6, 3.0, 2.5]}}}, "in_rev-vdW-DF2": {"apart": {"cyclo[CH(O)CH2CH2CHCHCH]*": "O to 2 Ru; C to 2 Ru; H to 1 Ru; C to 1 Ru (×2)", "chd*": "C to 2 Ru (×2); H to 1 Ru (×2); C to 1 Ru (×2)", "O*": "O to 3 Ru"}, "along_the_path": {"before": {"eV_against_the_top_on_the_structures_mesh": -0.52, "parting_O1–C2_Å": 1.46, "bonded": "O to 2 Ru; C to 1 Ru (×3)"}, "top": {"eV_against_the_top_on_the_structures_mesh": 0.0, "parting_O1–C2_Å": 2.0, "bonded": "O to 3 Ru; C to 1 Ru (×3)"}, "after": {"eV_against_the_top_on_the_structures_mesh": -1.15, "parting_O1–C2_Å": 3.53, "bonded": "O to 3 Ru; C to 1 Ru (×3); C to 2 Ru"}}, "at_the_top": {"bonds_to_the_slab_Å": {"O1–Ru(s)": [2.03, 2.04, 2.2], "C4–Ru(s)": [2.24], "C6–Ru(s)": [2.35], "C8–Ru(s)": [2.2]}, "own_bonds_Å": {"C2–C4": 1.43, "C4–C6": 1.46, "C6–C8": 1.42, "C8–C10": 1.52, "C2–C13": 1.5, "C10–C13": 1.53}, "bader_charge_e": -0.85, "bader_charges_e": {"O1": -0.86, "C2": 0.1, "C4": -0.14, "C6": -0.13, "C8": -0.13, "C10": 0.03, "C13": 0.05}, "work_function_eV": {"clean": 5.2, "with_it": 4.03}, "d_band_centre_of_the_bonded_atoms_when_clean_eV": -1.38, "largest_move_of_a_slab_atom_Å": 0.13, "wavenumbers_cm-1": "376i 65 97 126 171 228 245 313 339 382 481 503 530 545 688 721 740 819 849 880 908 927 955 1003 1035 1095 1109 1143 1191 1248 1282 1323 1347 1352 1384 1400 1417 2717 2877 2926 2957 2981 2991 3033 3073", "structure_Å": "O1 0.00 0.00 1.33; C2 -0.68 -1.33 2.66; H3 -1.44 -0.61 2.97; C4 -1.16 -2.51 2.00; H5 -2.24 -2.67 2.08; C6 -0.31 -3.71 2.03; H7 -0.83 -4.67 2.18; C8 1.08 -3.62 2.29; H9 1.57 -4.53 2.66; C10 1.64 -2.31 2.82; H11 2.14 -1.72 2.02; H12 2.45 -2.52 3.54; C13 0.56 -1.43 3.48; H14 0.25 -1.90 4.44; H15 0.95 -0.43 3.72; Ru(s) -1.24 0.14 -0.28; Ru(s) 0.96 1.51 0.05; Ru(s) 1.02 -1.15 0.00; Ru(s) -1.26 -2.56 -0.24; Ru(s) 1.02 -3.96 0.11"}}, "run_times": ["a search for a fragment's poses with the learned potential PET-MAD (71 atoms): 443 s on 16 vCPUs (AMD EPYC).", "a search for a step's saddles with the learned potential PET-MAD (71 atoms): 1,029 s on 16 vCPUs (Intel Xeon).", "rev-vdW-DF2 search for a saddle and its ends in our DFT code, with the learned potential PET-MAD choosing the steps, 2 runs (71 atoms): 581 to 636 s each on 16 vCPUs (AMD EPYC).", "rev-vdW-DF2 relaxation of a slab in our DFT code (56 atoms): 27 s on 16 vCPUs (AMD EPYC).", "rev-vdW-DF2 single point on a slab in our DFT code, with a search for lower electronic states, 3 runs (56 to 71 atoms): 19 to 386 s each on 16 vCPUs (AMD EPYC).", "r²SCAN+rVV10 single point on a slab in our DFT code, with a search for lower electronic states, 2 runs (56 to 71 atoms): 107 to 145 s each on 16 vCPUs (AMD EPYC).", "optB88-vdW single point on a slab in our DFT code, with a search for lower electronic states, 2 runs (56 to 71 atoms): 68 to 89 s each on 16 vCPUs (Intel Xeon).", "RPBE single point on a slab in our DFT code, with a search for lower electronic states, 2 runs (56 to 71 atoms): 29 to 39 s each on 16 vCPUs (AMD EPYC).", "searches for saddles and their ends with a learned potential, and not DFT (71 atoms): 12 s on one shared H100.", "rev-vdW-DF2 force constants of an adsorbate by finite differences in our DFT code, 3 runs (71 atoms): 400 to 1,463 s each on 16 vCPUs (AMD EPYC, Intel Xeon)."]}